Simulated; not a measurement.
{"formula": "La2Ru2Ga3", "space_group": "P-1", "property": "Mössbauer parameters", "of": {"nucleus": "99Ru"}, "method": {"name": "r²SCAN", "program": "dft", "known_error": "In our tests its isomer shifts missed 11 measured ones by 0.06 mm/s on average, of a range of 1.9."}, "notes": ["The parameters are for atoms at rest. Velocities are for the γ ray of 89.4 keV. The coupling is eQVzz, for the excited level's tabulated quadrupole moment Q of +231 mb (Stone, IAEA, INDC(NDS)-0833, 2021).", "The isomer shift is against Ru metal, from the density at the nucleus by a straight line that is fitted to the measured shifts of 11 sites. Four of those are complex ions, which we calculated in salts of our own choice. We haven't compared this nucleus's calculated couplings with measured ones."], "values": {"sites": {"Ru": {"isomer_shift_mm_per_s": -0.27, "quadrupole_coupling_mm_per_s": 1.07, "Vzz_1e21_V_per_m2": 13.8, "asymmetry": 0.59, "Vzz_axis": "towards a neighbouring La"}}}, "structure": {"cell": {"a": 4.103, "b": 5.433, "c": 7.297, "alpha": 70.64, "beta": 75.35, "gamma": 70.74}, "sites": [["La", "2i", 0.3825, 0.5262, 0.7592], ["Ru", "2i", 0.3975, 0.0326, 0.2073], ["Ga", "1a", 0, 0, 0], ["Ga", "2i", 0.1333, 0.1508, 0.5591]], "relaxed_in": "r²SCAN", "starting_structure": "a calculated one from the Alexandria database"}, "ground_state": {"method": "r²SCAN", "program": "dft", "energy_above_hull_meV_per_atom": 50, "magnetic_order": "none"}, "notes_on_the_results": {"notes": ["By Löwdin's projections, Ru's d orbitals hold 7.51 electrons, and dxy + dx²−y² − (dxz + dyz)/2 − dz² is −0.11, with z along the axis of Vzz. These counts move charge from anions to cations, so they compare only between sites with like neighbours, and to about 0.03 electron. A positive imbalance makes Vzz more positive, but uneven p orbitals, which aren't counted, often outweigh it."]}, "run_times": {"this_property": ["r²SCAN single point with electric field gradients, 2 runs (7 atoms): 31 s (1,512 k-points) and 72 s (3,000 k-points) on 16 vCPUs (AMD EPYC).", "r²SCAN single point (7 atoms, 648 k-points): 26 s on 16 vCPUs (AMD EPYC).", "Together these used 34 vCPU-minutes."]}}